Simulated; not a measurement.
{"formula": "Cd4As2I3", "space_group": "Pa-3", "property": "relaxed structure and ground state", "method": {"name": "PBE0", "program": "dft", "in_general": "The crystal is relaxed with density functional theory in a plane-wave PAW code, using PBE0, a hybrid functional with a quarter of exact exchange, with spin. DFT starts from a learned potential's guess (PET-MAD or PET-OMat) where that lies near the starting structure, and from the starting structure too where the guess goes far. A few collinear magnetic orders are tried wherever a moment survives, and the relaxation keeps the starting symmetry unless such an order lowers it. All this is at 0 K, for perfectly ordered crystals, without zero-point energy, spin–orbit coupling, a Hubbard U or long-range dispersion forces. Here r²SCAN relaxes each crystal first and searches its magnetic orders. PBE0 then relaxes it again on a coarser k-mesh, and its energy is corrected to the usual mesh by the change that r²SCAN shows between the two. In HSE06, where we tested it, that leaves an error of about 2 meV per atom in an insulator, and up to 20 in a metal. Where both functionals give a crystal no moments and a gap of over 0.15 eV, and r²SCAN shows that the coarser mesh displaces its structure, that is corrected in the same way.", "caveats": ["PBE0 is meant for wide gaps. In our tests, those that it put under 5 eV were 0.5 eV too wide on average, though ZnO's and AgCl's were a little too narrow.", "Spin–orbit coupling, which is left out, may narrow this gap. In our tests on 207 iodides, pooled over methods from PBE and r²SCAN to hybrids and G₀W₀, it took 0.2 eV off the gap in the median, and up to 0.5."]}, "structure": {"cell": {"a": 13.172}, "sites": [["Cd", "8c", 0.2219, 0.2219, 0.2219], ["Cd", "24d", -0.0003, 0.2442, 0.5375], ["As", "8c", 0.1089, 0.1089, 0.1089], ["As", "8c", 0.4467, 0.4467, 0.4467], ["I", "24d", 0.0629, 0.7363, 0.6842]], "relaxed_in": "PBE0", "starting_structure": "a measured one from the Crystallography Open Database", "before_relaxation": {"space_group": "Pa-3", "cell": {"a": 12.993}, "sites": [["Cd", "8c", 0.2176, 0.2176, 0.2176], ["Cd", "24d", 0.0048, 0.2417, 0.5341], ["As", "8c", 0.1033, 0.1033, 0.1033], ["As", "8c", 0.4467, 0.4467, 0.4467], ["I", "24d", 0.0631, 0.7433, 0.6862]]}}, "values": {"volume_Å3_per_atom": 31.74, "density_g_per_cm3": 5.7, "formation_energy_eV_per_atom": -0.467, "band_gap_eV": 2.71, "least_direct_gap_eV": 2.71, "magnetic_order": "none"}, "measured": ["Measured at an unlisted temperature: a = 12.993 Å (Gallay et al., Acta Crystallographica B, 1975; COD 1001624). The relaxed volume is 4.2% larger. In the measured cell, the relaxed fractional coordinates put every atom within 0.13 Å of its measured place."], "notes_on_the_results": {"notes": ["Relaxed Cd₄As₂I₃: space group Pa-3, 72 atoms in the primitive cell, 31.74 Å³ per atom, 5.70 g/cm³", "Neighbours: Cd1 has 1 As at 2.58 Å and 3 I at 2.93 Å [CdAsI₃, with angles of 91 and 125°]. Cd2 has 2 As at 2.59 and 2.62 Å (147° apart) and 2 I at 3.04 and 3.27 Å [CdAs₂I₂, with angles of 79 to 147°; 2 more I at 3.76 to 3.80 Å]. As1 has 4 Cd (1 at 2.58 and 3 at 2.59 Å). As2 has 1 As at 2.43 Å and 3 Cd at 2.62 Å. I has 3 Cd (1 at 2.93, 1 at 3.04 and 1 at 3.27 Å). The shortest Cd–Cd distance is 3.83 Å.", "Formation energy: −0.467 eV per atom, from hcp Cd (space group P6_3/mmc), grey As (space group R-3m) and solid I₂ (space group Cmce).", "Magnetism: no moments.", "r²SCAN had relaxed the crystal to 31.51 Å³ per atom.", "Band gap (PBE0): 2.71 eV, direct, at Γ. Spin–orbit coupling, which is left out, may narrow this gap. In our tests on 207 iodides, pooled over methods from PBE and r²SCAN to hybrids and G₀W₀, it took 0.2 eV off the gap in the median, and up to 0.5. On this structure r²SCAN's gap is 1.73 eV, and direct. PBE0 is meant for wide gaps. In our tests, those that it put under 5 eV were 0.5 eV too wide on average, though ZnO's and AgCl's were a little too narrow."]}, "run_times": {"this_calculation": ["The learned potential PET-MAD, first guess at the structure, which DFT may not use (72 atoms): 12 s on 4 vCPUs (Intel Xeon).", "r²SCAN single point, 4 runs (72 atoms): from 33 s (4 k-points, spin-polarised) to 45 s (3×3×3 k-mesh) on 16 vCPUs, summing to 2.6 min.", "r²SCAN single point, 2 runs (72 atoms, 1 k-point): 31 to 33 s each on 4 vCPUs (AMD EPYC).", "r²SCAN relaxation, 3 runs (72 atoms): from 20 s (1 k-point, 6 steps) to 1.9 min (3×3×3 k-mesh, 6 steps) on 16 vCPUs, summing to 2.9 min.", "PBE0 relaxation (72 atoms, 1 k-point, 6 steps): 94 s on 32 vCPUs (AMD EPYC).", "PBE0 single point, 2 runs (72 atoms): 33 s (1 k-point) and 82 s (4 k-points) on 32 vCPUs (AMD EPYC).", "r²SCAN single point with band energies, 2 runs (72 atoms, 4 k-points): 27 s (bands at 2 k-points) and 31 s (bands at 6 k-points) on 16 vCPUs (AMD EPYC).", "Together these used 3.7 vCPU-hours."]}}